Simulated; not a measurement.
{"material": "amorphous Ge₂₄Ga₁₉Te₅₇", "family": "selector and phase-change alloys", "design": {"base": "Te", "second": "Ge", "second_percent": 24, "third": "Ga", "third_percent": 19, "fourth": null, "fourth_percent": 0}, "nominal_atomic_percent": {"Ga": 19.0, "Ge": 24.0, "Te": 57.0}, "method": "One cell of this glass, which learned potentials quenched from the melt and DFT then relaxed. One cell's values scatter about the glass's. The melts were cooled under a load, which was chosen to bring six trial glasses near their measured densities. So fast a quench leaves more disorder than a real glass has, and the composition may really crystallise or unmix. The cells were relaxed in r²SCAN+rVV10 at one k-point, without spin, first by VASP and then more tightly by our DFT code, which moved this cell's atoms by up to 1.03 Å. The density, the neighbours, the spectrum and HSE06's levels are our DFT code's, of the cells as it left them. The moduli, the formation energy and any dielectric constant are VASP's, of the cells as VASP had left them. A cell counts as relaxed if no force is over 0.15 eV/Å. A learned potential proposes how the ions follow a strain or a field, and directions in which it slides are pinned. That can leave one cell's modulus a fifth too high. The moduli are Voigt's averages, an upper bound. Neighbours are counted within 0.4 Å of the sum of their covalent radii but not across four-membered rings, and their means are over the atoms. The mean bond length averages each kind of bond's median. The formation energy is from the elements' crystals and molecules, whose runs had their own cutoff and k-meshes, with no correction. The electrons' responses are plain r²SCAN's. The spectrum is our DFT code's, of independent electrons on a 2×2×2 mesh, with the empty bands raised by HSE06's shift. Tauc's line is fitted where α is 100,000 to 400,000 per cm. The index is at 1550 nm, from that spectrum alone. The index leaves out the defects' absorption, below the Tauc gap or under 0.25 eV in r²SCAN. From that cut up to the foot of the range of Tauc's fit, or to 0.2 eV above the cut if that is higher, ε₂ is capped by a curve of Tauc's form, (1 − cut/E)², which is scaled to meet the spectrum there, so that ε₂ falls to zero with no step. That shape is a choice. The cut, and the share of ε₂ that the cap keeps, are the whole glass's. A nearly gapless cell's index can be a fifth from the others'. In plain r²SCAN this cell's gap is 0.37 eV at Γ, but 0.10 eV on the spectrum's mesh, so a gap at Γ overstates its band gap.", "check_against_measurements": {"summary": "Against measurements on chalcogenide films and glasses, this method's mean error, and its root-mean-square error in a change, were: density 3% low and 4% (32 cases, and 1 with no value); Young's modulus 14% low and 20% (32 cases); index 7% high and 11% (18 cases); dielectric constant κ 4% high and 24% (8 cases, and 2 with no value); Tauc gap 22% low and 29% (27 cases). Over amorphous materials of all sorts, they were 1% high and 2% for 50 bond lengths, and 1% high and 13% for 53 coordination numbers. Between like materials the Tauc gap did no better than predicting no change. There were too few cases to judge dielectric constant κ. No formation energy or thermal conductivity was compared. The check didn't have the cap on the spectrum, or our DFT code's relaxation, spectra and levels, so the errors with those are untested.", "properties": {"density": {"bar": "met", "least_change_taken_as_resolved": "10%"}, "Young's modulus": {"bar": "missed, with an error in a change of 20%, against a bar of 13% and 44% for predicting no change", "least_change_taken_as_resolved": "22%"}, "refractive index": {"bar": "missed, with an error in a change of 11%, against a bar of 3.5% and 22% for predicting no change", "least_change_taken_as_resolved": "13%"}, "mean bond length": {"bar": "missed, with an error in a change of 2.7% among films, against a bar of 2% and 22% for predicting no change", "least_change_taken_as_resolved": "4%"}, "mean coordination number": {"bar": "missed, with an error in a change of 13% (15% among films), against a bar of 10% and 69% for predicting no change", "least_change_taken_as_resolved": "17%"}}, "failed": {"Tauc gap, between like materials": "an error in a change of 29%, against a bar of 9% and 24% for predicting no change"}}, "atoms_in_the_cell": {"Ga": 20, "Ge": 25, "Te": 59}, "density_g_per_cm3": 5.331, "youngs_modulus_gpa": null, "mean_coordination": 3.038, "mean_bond_length_angstrom": 2.659, "formation_energy_ev_per_atom": -0.108, "refractive_index": 3.811, "tauc_gap_ev": 0.607, "bulk_modulus_gpa": null, "shear_modulus_gpa": null, "hse06_gap_between_levels_at_gamma_ev": 0.622, "failures": ["It gave no response to a field. As VASP had left it, its gap in r²SCAN is under 0.25 eV, which is too narrow for a finite field."], "structure_from_the_learned_potential": {"cubic_cell_side_angstrom": 14.914, "positions_angstrom": {"Ga": [[6.323, 12.31, 1.944], [6.077, 10.473, 8.448], [4.386, 0.033, 1.007], [7.392, 0.695, 6.062], [14.571, 9.4, 7.46], [1.841, 10.013, 13.776], [10.042, 2.051, 7.506], [14.649, 4.929, 12.886], [0.594, 5.619, 3.555], [9.945, 10.575, 3.337], [2.255, 3.648, 6.902], [13.675, 1.578, 6.022], [12.685, 5.796, 1.205], [3.354, 7.401, 4.792], [3.337, 10.832, 2.4], [0.916, 8.076, 10.996], [1.5, 0.555, 8.902], [8.316, 5.033, 0.946], [11.299, 13.337, 13.186], [5.546, 14.592, 8.915]], "Ge": [[1.973, 1.127, 12.606], [0.863, 11.469, 10.125], [11.179, 7.766, 5.239], [7.45, 8.444, 5.499], [0.173, 3.375, 2.577], [8.411, 7.96, 10.477], [9.472, 14.26, 1.326], [0.513, 1.61, 4.247], [9.196, 3.042, 11.774], [3.808, 1.317, 9.414], [5.067, 11.43, 11.862], [9.181, 13.554, 9.468], [13.387, 12.176, 1.786], [10.581, 5.026, 8.82], [8.933, 1.868, 2.24], [5.092, 4.917, 2.44], [11.781, 6.028, 10.824], [0.136, 13.056, 5.586], [5.051, 8.981, 11.706], [1.927, 2.881, 0.812], [7.565, 11.57, 12.231], [6.429, 3.911, 4.518], [11.272, 9.3, 8.505], [11.023, 4.558, 12.705], [12.874, 0.714, 0.38]], "Te": [[14.582, 9.975, 12.274], [7.378, 8.824, 12.968], [11.828, 14.289, 2.6], [14.633, 6.73, 14.673], [4.432, 1.013, 11.948], [0.652, 14.097, 3.231], [12.876, 14.054, 6.448], [6.171, 6.406, 0.591], [2.06, 3.772, 13.144], [3.27, 12.162, 13.511], [11.184, 2.505, 9.841], [4.034, 3.853, 8.789], [9.632, 11.761, 14.567], [1.907, 9.096, 8.77], [0.084, 2.623, 8.082], [13.047, 2.973, 12.977], [4.635, 2.771, 0.789], [4.142, 13.335, 3.108], [10.49, 0.782, 13.922], [11.581, 10.483, 5.375], [9.608, 14.288, 6.974], [6.748, 1.154, 3.546], [5.631, 6.571, 5.808], [8.899, 4.499, 3.47], [5.589, 9.855, 1.647], [13.716, 12.984, 14.13], [5.468, 13.986, 6.433], [13.397, 11.269, 8.761], [6.478, 10.832, 5.91], [12.931, 7.362, 7.422], [11.463, 10.279, 1.156], [11.555, 2.989, 5.62], [9.105, 7.521, 7.276], [13.443, 7.27, 3.261], [2.989, 7.723, 12.811], [0.251, 14.815, 11.142], [7.577, 2.924, 7.358], [14.495, 5.849, 10.427], [10.436, 6.265, 14.734], [4.34, 12.179, 9.506], [8.257, 5.215, 10.282], [7.421, 14.859, 10.757], [5.494, 8.053, 9.315], [1.391, 6.087, 6.089], [11.129, 8.496, 11.21], [8.449, 10.975, 9.633], [8.444, 12.707, 3.473], [1.74, 0.259, 0.183], [12.565, 3.301, 1.998], [0.03, 10.385, 4.942], [7.678, 2.673, 0.002], [1.904, 13.273, 7.422], [6.492, 13.924, 14.76], [2.873, 6.533, 2.308], [1.123, 10.002, 1.352], [2.972, 2.128, 4.921], [8.69, 8.285, 3.212], [2.961, 10.081, 5.076], [11.508, 13.472, 10.591]]}}, "structure_relaxed_by_dft": {"cubic_cell_side_angstrom": 14.956, "positions_angstrom": {"Ga": [[6.427, 12.401, 1.614], [6.352, 10.511, 8.468], [4.218, 14.939, 0.828], [7.383, 0.612, 6.166], [14.472, 9.549, 7.553], [1.797, 10.077, 13.75], [10.108, 1.968, 7.541], [14.602, 4.841, 12.907], [0.643, 5.645, 3.586], [10.214, 10.547, 3.124], [2.292, 3.714, 6.969], [13.742, 1.619, 6.021], [12.736, 5.753, 1.217], [3.369, 7.506, 4.789], [3.401, 10.881, 2.338], [0.878, 8.092, 11.009], [1.463, 0.598, 8.952], [8.345, 5.186, 1.019], [11.193, 13.061, 13.263], [5.39, 14.502, 8.97]], "Ge": [[1.946, 1.165, 12.603], [0.665, 11.53, 10.251], [11.258, 7.808, 5.297], [7.585, 8.541, 5.462], [0.202, 3.375, 2.648], [8.441, 7.934, 10.592], [10.017, 14.853, 1.98], [0.62, 1.608, 4.293], [9.209, 3.145, 11.74], [3.787, 1.346, 9.455], [5.125, 11.457, 11.983], [9.215, 13.42, 9.492], [13.563, 11.967, 1.575], [10.711, 5.038, 8.781], [8.762, 2.094, 2.465], [5.028, 4.861, 2.594], [11.849, 5.989, 10.836], [0.148, 13.088, 5.703], [5.225, 8.971, 11.755], [1.819, 2.872, 0.748], [7.362, 12.564, 12.506], [6.39, 3.949, 4.725], [11.21, 9.269, 8.611], [11.003, 4.641, 12.751], [13.093, 0.63, 0.305]], "Te": [[14.512, 9.892, 12.348], [7.355, 8.269, 13.035], [12.402, 14.394, 2.78], [14.692, 6.625, 14.715], [4.422, 1.083, 11.99], [0.829, 14.112, 3.374], [12.935, 14.146, 6.502], [6.052, 6.302, 0.667], [2.02, 3.791, 13.167], [3.019, 12.307, 13.206], [11.21, 2.526, 9.847], [4.07, 3.88, 8.858], [9.581, 11.21, 14.058], [1.797, 9.267, 8.83], [0.084, 2.681, 8.085], [12.939, 2.918, 13.015], [4.444, 2.721, 0.891], [4.305, 13.373, 2.955], [10.44, 0.442, 14.367], [11.555, 10.613, 5.367], [9.638, 14.271, 7.003], [6.662, 1.189, 3.654], [5.685, 6.708, 5.75], [8.904, 4.599, 3.578], [5.557, 10.031, 1.162], [13.714, 12.94, 14.021], [5.424, 13.975, 6.464], [13.199, 11.339, 8.899], [6.706, 10.95, 5.906], [12.955, 7.417, 7.451], [11.606, 10.145, 0.918], [11.582, 2.996, 5.655], [9.163, 7.373, 7.16], [13.504, 7.188, 3.279], [2.997, 7.851, 12.77], [0.144, 0.062, 11.164], [7.622, 2.809, 7.504], [14.548, 5.812, 10.465], [10.477, 6.339, 14.829], [4.44, 12.044, 9.528], [8.302, 5.208, 10.116], [7.347, 14.76, 10.792], [5.497, 8.141, 9.277], [1.452, 6.135, 6.117], [11.124, 8.43, 11.289], [8.583, 10.877, 9.871], [8.65, 12.79, 3.078], [1.578, 0.255, 0.12], [12.663, 3.238, 1.972], [14.869, 10.476, 5.005], [7.863, 2.808, 0.114], [1.817, 13.23, 7.648], [6.566, 14.2, 14.638], [2.877, 6.559, 2.345], [1.166, 10.018, 1.309], [3.045, 2.105, 5.085], [8.667, 8.423, 3.083], [3.004, 10.156, 4.993], [11.445, 13.848, 10.762]]}}, "structure_as_vasp_had_left_it": {"cubic_cell_side_angstrom": 14.949, "positions_angstrom": {"Ga": [[6.304, 12.305, 1.771], [6.295, 10.543, 8.594], [4.123, 14.942, 0.891], [7.412, 0.572, 6.05], [14.566, 9.492, 7.466], [1.772, 10.125, 13.777], [10.097, 1.899, 7.598], [14.729, 4.992, 12.861], [0.673, 5.707, 3.565], [9.98, 10.469, 3.219], [2.28, 3.704, 6.975], [13.731, 1.639, 6.019], [12.768, 5.769, 1.218], [3.418, 7.487, 4.835], [3.306, 10.874, 2.311], [0.955, 8.174, 10.979], [1.478, 0.597, 8.931], [8.426, 5.046, 0.92], [11.265, 13.331, 13.18], [5.44, 14.58, 8.938]], "Ge": [[1.96, 1.216, 12.577], [0.69, 11.56, 10.141], [11.255, 7.682, 5.265], [7.557, 8.454, 5.604], [0.215, 3.442, 2.643], [8.407, 7.816, 10.617], [9.556, 14.23, 1.296], [0.62, 1.658, 4.282], [9.338, 3.091, 11.919], [3.794, 1.38, 9.446], [5.105, 11.586, 12.066], [9.218, 13.448, 9.464], [13.386, 12.008, 1.699], [10.645, 4.92, 8.829], [8.958, 1.814, 2.263], [5.122, 4.887, 2.51], [11.908, 5.967, 10.801], [0.169, 13.101, 5.599], [5.258, 9.088, 11.887], [1.8, 2.969, 0.707], [7.342, 12.731, 12.541], [6.482, 3.839, 4.594], [11.204, 9.238, 8.571], [11.169, 4.626, 12.769], [13.004, 0.579, 0.445]], "Te": [[14.527, 9.955, 12.287], [7.467, 8.438, 13.093], [11.856, 14.18, 2.592], [14.735, 6.712, 14.736], [4.445, 1.087, 11.982], [0.686, 14.194, 3.258], [12.919, 14.125, 6.376], [6.168, 6.21, 0.465], [2.132, 3.871, 13.115], [2.988, 12.379, 13.305], [11.245, 2.404, 9.914], [4.04, 3.924, 8.881], [9.511, 11.688, 14.305], [1.902, 9.285, 8.778], [0.07, 2.678, 8.105], [13.164, 3.0, 13.046], [4.409, 2.726, 0.919], [4.163, 13.365, 3.009], [10.633, 0.804, 14.012], [11.542, 10.461, 5.326], [9.659, 14.205, 6.953], [6.716, 1.164, 3.545], [5.664, 6.63, 5.877], [8.963, 4.43, 3.444], [5.441, 9.96, 1.174], [13.702, 12.928, 14.102], [5.47, 13.918, 6.46], [13.272, 11.302, 8.744], [6.742, 10.906, 6.052], [12.961, 7.411, 7.453], [11.426, 10.22, 0.997], [11.546, 3.001, 5.726], [9.184, 7.361, 7.358], [13.503, 7.267, 3.261], [3.032, 7.915, 12.82], [0.179, 0.029, 11.153], [7.594, 2.712, 7.506], [14.628, 5.896, 10.402], [10.527, 6.328, 14.807], [4.409, 12.144, 9.601], [8.28, 5.102, 10.273], [7.414, 14.886, 10.773], [5.534, 8.157, 9.442], [1.451, 6.136, 6.113], [11.118, 8.402, 11.235], [8.493, 10.988, 10.035], [8.428, 12.632, 3.323], [1.525, 0.355, 0.1], [12.663, 3.267, 2.027], [0.018, 10.454, 4.934], [7.809, 2.706, 14.942], [1.836, 13.25, 7.567], [6.476, 14.175, 14.778], [2.959, 6.606, 2.357], [1.085, 10.005, 1.311], [3.054, 2.084, 5.111], [8.568, 8.262, 3.206], [3.03, 10.157, 4.994], [11.541, 13.608, 10.59]]}}, "notes_on_the_results": {"why_null": "Values of youngs_modulus_gpa, bulk_modulus_gpa and shear_modulus_gpa that aren't known to be sound are left out."}, "run_times": ["melt and quench on a learned NEP in LAMMPS, and an anneal on PET-MAD-S 1.6, 6 runs (96 to 104 atoms): 678 to 1,009 s each on 4 vCPUs (AMD EPYC, Intel Xeon).", "r²SCAN+rVV10 relaxation in our DFT code, 6 runs (96 to 104 atoms): 49 to 156 s each on 8 vCPUs (AMD EPYC).", "r²SCAN optical spectrum and HSE06 levels in our DFT code, 6 runs (96 to 104 atoms): 109 to 362 s each on 16 vCPUs (AMD EPYC, Intel Xeon)."]}